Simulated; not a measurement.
{"formula": "Y2CdSe4", "space_group": "Fd-3m", "property": "large polarons", "method": {"name": "r²SCAN+rVV10, by Fröhlich's model and Feynman's solution of it, from the band masses, the Born charges and the vibrations at Γ, with the response to a field in r²SCAN", "program": "dft", "known_error": "In our tests on six simple semiconductors and halides, the electrons' coupling lay within 20% of the value that follows from measurements in five (listed by Devreese, arXiv:cond-mat/0004497) and was half of it in CuCl (whose measured phonon we took from memory), and holes, edges of d or f bands and compounds of Pb, Bi or Po weren't tested."}, "notes": ["Spin–orbit coupling is left out. Where an edge is made of the levels of Se, other than s levels, it can change that carrier's mass severalfold, and the other values change with the mass.", "Masses are in electron masses, at the polar phonons' energy from each band edge, and α is the Fröhlich coupling. The model leaves out short-range forces, which can trap a carrier whatever its α."], "caution": "Some of these results are doubtful; see the notes after them.", "structure": {"origin_choice": 2, "cell": {"a": 11.681}, "sites": [["Y", "16c", 0, 0, 0], ["Cd", "8b", 0.375, 0.375, 0.375], ["Se", "32e", 0.2439, 0.2439, 0.2439]], "relaxed_in": "r²SCAN+rVV10", "starting_structure": "a calculated one from the Materials Project"}, "values": {"electron_frohlich_coupling": 0.861, "electron_polaron_binding_meV": 23, "electron_polaron_mass_m_e": 0.24, "hole_frohlich_coupling": 1.68, "hole_polaron_binding_meV": 45, "hole_polaron_mass_m_e": 1.3, "mean_longitudinal_polar_phonon_meV": 26}, "ground_state": {"method": "r²SCAN+rVV10", "program": "dft", "energy_above_hull_meV_per_atom": 3, "magnetic_order": "none"}, "notes_on_the_results": {"notes": ["ε∞ is 6.39 and ε₀ is 13.5, and 1/ε∞ − 1/ε₀, as a mean over directions, is 0.0823. The longitudinal polar modes that screen most lie between 24 and 31 meV.", "Electrons, at Γ: the conductivity mass is 0.21, and α uses ⟨√m⟩² = 0.21. Summed over the polar modes, α is 0.86, and with a mean phonon of 26 meV the length √(ħ/2mω) is 26.6 Å. The polaron is bound by 22.9 meV, and its mass is 0.24.", "Holes, at Γ: the conductivity mass is 0.90, and α uses ⟨√m⟩² = 0.78, over 3 bands. Summed over the polar modes, α is 1.68, and with a mean phonon of 26 meV the length √(ħ/2mω) is 13.7 Å. The polaron is bound by 45.0 meV, and its mass is 1.3. The bands' mixing, which is left out, would make the polaron heavier. By direction and band, the masses run from about 0.17 to 2.4 or more, so one mass stands for them only roughly.", "With so narrow a calculated gap, ε∞ and a light band's mass can be far off, and the polarons' values with them.", "The remaining notes are on the crystal's structure and ground state.", "At its size, the gap in r²SCAN+rVV10 is typically 20 to 40% too narrow, by our tests, and can be under half the real one."]}, "run_times": {"this_property": ["r²SCAN+rVV10 finite-difference Γ-point phonons with their ground state (14 atoms, 4×4×4 k-mesh): 42 s on 16 vCPUs (AMD EPYC).", "r²SCAN DFPT permittivity and Born charges with their ground state (14 atoms, 4×4×4 k-mesh, further k-points of its own for the field's response): 26 s on 16 vCPUs (AMD EPYC).", "r²SCAN+rVV10 single point with band energies (14 atoms, 3×3×3 k-mesh, bands at 49 k-points): 12 s on 16 vCPUs (AMD EPYC).", "Together these used 21 vCPU-minutes."]}}